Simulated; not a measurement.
{"formula": "Ba2PtIn2", "space_group": "C2/m", "property": "Bader charges", "method": {"name": "r²SCAN, with Bader's analysis of the density", "program": "our DFT code", "known_error": "In our tests on over 100 crystals, our DFT code's and VASP's mean charges of an element differed by 0.01 e in the median, and by about 0.3 e at most, in perchlorates, where our DFT code's match a calculation with all the electrons."}, "notes": ["Sites are numbered by element in the order of the structure's list, and are given only where an element's atoms differ by 0.05 e or more.", "A Bader charge is not an oxidation state: in a salt it's usually smaller, and in an alloy it also counts how the atoms share the space.", "Our own script averages the atoms' charges, and gives any maximum of the density on a bond between two like atoms of a non-metal or metalloid to those atoms.", "Electrons between the atoms, as in an electride, count as an atom's unless the density has a maximum there.", "The values leave out spin–orbit coupling."], "structure": {"cell": {"a": 13.046, "b": 4.395, "c": 12.576, "beta": 114.16}, "sites": [["Ba", "4i", 0.0045, 0, 0.1572], ["Ba", "4i", 0.1942, 0, 0.6254], ["Pt", "4i", 0.3214, 0, 0.1781], ["In", "4i", 0.3024, 0, 0.9409], ["In", "4i", 0.4786, 0, 0.6137]], "relaxed_in": "r²SCAN", "starting_structure": "a calculated one from the Alexandria database"}, "values": {"mean_charges_e": {"Ba": 1.17, "Pt": -1.45, "In": -0.44}, "charges_of_unlike_sites_e": {"In1": -0.06, "In2": -0.82}, "mean_basin_volumes_Å3": {"Ba": 31.0, "Pt": 31.8, "In": 35.3}}, "ground_state": {"method": "r²SCAN", "program": "our DFT code", "energy_above_hull_meV_per_atom": 54, "magnetic_order": "none"}, "run_times": {"this_property": ["Our DFT code, r²SCAN single point with Bader charges (10 atoms, 288 k-points): 17 s on 16 vCPUs (AMD EPYC)."]}}